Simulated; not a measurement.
{"formula": "Ca2Ru5Ga9", "space_group": "I4/mmm", "property": "Bader charges", "method": {"name": "r²SCAN, with Bader's analysis of the density", "program": "our DFT code", "known_error": "In our tests on over 100 crystals, our DFT code's and VASP's mean charges of an element differed by 0.01 e in the median, and by about 0.3 e at most, in perchlorates, where our DFT code's match a calculation with all the electrons."}, "notes": ["Sites are numbered by element in the order of the structure's list, and are given only where an element's atoms differ by 0.05 e or more.", "A Bader charge is not an oxidation state: in a salt it's usually smaller, and in an alloy it also counts how the atoms share the space.", "Our own script averages the atoms' charges, and gives any maximum of the density on a bond between two like atoms of a non-metal or metalloid to those atoms.", "Electrons between the atoms, as in an electride, count as an atom's unless the density has a maximum there."], "structure": {"cell": {"a": 6.164, "c": 13.273}, "sites": [["Ca", "4c", 0, 0.5, 0], ["Ru", "2a", 0, 0, 0], ["Ru", "4d", 0, 0.5, 0.25], ["Ru", "4e", 0, 0, 0.3185], ["Ga", "2b", 0, 0, 0.5], ["Ga", "16m", 0.2093, 0.2093, 0.1488]], "relaxed_in": "r²SCAN", "starting_structure": "a calculated one, made by putting other elements into a structure from the Materials Project or the Crystallography Open Database and relaxing it with the learned potential PET-OMat"}, "values": {"mean_charges_e": {"Ca": 1.32, "Ru": -0.73, "Ga": 0.11}, "charges_of_unlike_sites_e": {"Ru1": -0.98, "Ru2": -0.76, "Ru3": -0.57}, "mean_basin_volumes_Å3": {"Ca": 12.3, "Ru": 18.8, "Ga": 14.8}}, "ground_state": {"method": "r²SCAN", "program": "our DFT code", "energy_above_hull_meV_per_atom": 0, "magnetic_order": "none"}, "run_times": {"this_property": ["Our DFT code, r²SCAN single point with Bader charges (16 atoms, 392 k-points): 70 s on 4 vCPUs (Intel Xeon)."]}}